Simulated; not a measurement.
{"formula": "Zr3Ir2PtAl3", "space_group": "P-62m", "property": "Mössbauer parameters", "of": {"nucleus": "193Ir"}, "method": {"name": "r²SCAN", "program": "dft", "known_error": "These runs use's own PAW data, which differ from the ground state's."}, "notes": ["Spin–orbit coupling is left out, which can move the gradients at and beside Ir and Pt. In our tests it moved some heavy elements' by next to nothing, and Bi's in Bi₂Se₃ by over half."], "values": {"sites": {"Ir": {"isomer_shift_mm_per_s": 1.84, "quadrupole_splitting_mm_per_s": 6.92, "Vzz_1e21_V_per_m2": 44.8, "asymmetry": 0, "Vzz_axis": "along c"}}}, "structure": {"cell": {"a": 7.128, "c": 3.571}, "sites": [["Zr", "3f", 0.4074, 0, 0], ["Ir", "2d", "1/3", "2/3", 0.5], ["Pt", "1a", 0, 0, 0], ["Al", "3g", 0.7416, 0, 0.5]], "relaxed_in": "r²SCAN", "starting_structure": "a calculated one from the Open Quantum Materials Database"}, "ground_state": {"method": "r²SCAN", "program": "dft", "energy_above_hull_meV_per_atom": 9, "magnetic_order": "none"}, "notes_on_the_results": {"notes": ["The parameters are for atoms at rest. Velocities are for the γ ray of 73 keV. The splitting has the sign of eQVzz, for the ground level's tabulated quadrupole moment Q of +751 mb (Stone, IAEA, INDC(NDS)-0833, 2021).", "By Löwdin's projections in the DFT code, Ir's d orbitals hold 8.04 electrons, and dxy + dx²−y² − (dxz + dyz)/2 − dz² is −0.01, with z along the axis of Vzz. These counts move charge from anions to cations, so they compare only between sites with like neighbours, and to about 0.03 electron. A positive imbalance makes Vzz more positive, but uneven p orbitals, which aren't counted, often outweigh it.", "The isomer shift is against Ir metal, from the density at the nucleus by a straight line that is fitted to the measured shifts of 7 sites. So few sites make the known error itself unsure, and five of them are complex ions, which we calculated in salts of our own choice."]}, "run_times": {"this_property": ["r²SCAN single point with electric field gradients (9 atoms, 3,312 k-points): 89 s on 4 vCPUs (Intel Xeon).", "r²SCAN single point with electric field gradients on a coarser k-mesh as a check (9 atoms, 1,458 k-points): 40 s on 4 vCPUs (Intel Xeon).", "r²SCAN single point (9 atoms, 686 k-points): 24 s on 4 vCPUs (AMD EPYC).", "Together these used 10 vCPU-minutes."]}}